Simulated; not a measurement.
{"formula": "Ti2Pd2Sn", "space_group": "R-3m", "property": "a calculation that gave no result", "of": {"calculation": "magnetocrystalline anisotropy", "settings": {"functional": "r2SCAN", "self-consistent": false}}, "method": {"name": "magnetocrystalline anisotropy, for the crystal as relaxed in r²SCAN", "program": "dft"}, "notes": ["The remaining notes are on the crystal's structure and ground state.", "r²SCAN can give a metal moments that are too large, or that the real one lacks, and can choose the wrong order."], "structure": {"cell": {"a": 4.493, "c": 14.275}, "sites": [["Ti", "6c", 0, 0, 0.2067], ["Pd", "6c", 0, 0, 0.4044], ["Sn", "3a", 0, 0, 0]], "relaxed_in": "r²SCAN", "starting_structure": "a calculated one from the Alexandria database"}, "ground_state": {"method": "r²SCAN", "program": "dft", "energy_above_hull_meV_per_atom": 30, "magnetic_order": "ferromagnetic"}, "notes_on_the_results": {"notes": ["The anisotropy is not settled, since the spins' response to spin–orbit coupling could not be solved."]}, "run_times": {"this_calculation": ["r²SCAN single point with force-theorem magnetic anisotropy, stopped by an error (5 atoms, 675 k-points, spin-polarised): 15 s on 16 vCPUs (AMD EPYC)."]}}